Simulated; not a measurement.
{"formula": "BaPd5Ge3", "space_group": "Cmcm", "property": "plasma frequency and Fermi velocity", "method": {"name": "r²SCAN", "program": "The DFT code and BoltzTraP2 26.3.1", "known_error": "In our tests on 28 metals, its plasma frequencies missed the measured ones by 13% in the median and were mostly too high, most of all in the magnets Fe and FeSn, at 1.7 and 2.6 times the measured."}, "notes": ["BoltzTraP2 interpolated the bands from 795 irreducible k-points. The sums over the Fermi surface are at 300 K, without spin–orbit coupling. The plasma frequency is Drude's, unscreened. All electrons are taken to have one mean free path λ, which isn't calculated. Correlations that make electrons heavier are left out."], "values": {"plasma_frequency_eV": 3.15, "rms_fermi_velocity_1e5_m_per_s": 4.23, "resistivity_times_mean_free_path_1e-16_ohm_m2": 22.4, "lowest_plasma_frequency_eV": 2.71, "highest_plasma_frequency_eV": 3.67, "resistivity_times_mean_free_path_along_best_axis_1e-16_ohm_m2": 17.9, "resistivity_times_mean_free_path_along_worst_axis_1e-16_ohm_m2": 28.6}, "structure": {"cell": {"a": 3.982, "b": 13.08, "c": 12.999}, "sites": [["Ba", "4c", 0, 0.1586, 0.25], ["Pd", "4a", 0, 0, 0], ["Pd", "8f", 0, 0.1995, 0.568], ["Pd", "8f", 0, 0.4472, 0.1443], ["Ge", "4c", 0, 0.8878, 0.25], ["Ge", "8f", 0, 0.3816, 0.5362]], "relaxed_in": "r²SCAN", "starting_structure": "a calculated one from the Alexandria database"}, "ground_state": {"method": "r²SCAN", "program": "dft", "energy_above_hull_meV_per_atom": 0, "magnetic_order": "none"}, "notes_on_the_results": {"notes": ["The plasma frequency is 3.67 eV along a, 2.99 along c and 2.71 along b, with a root mean square of 3.15. On their own k-mesh, these sums have 0.40 states per eV and atom at the Fermi level.", "The resistivity times λ is 17.9 × 10⁻¹⁶ Ω m² along a, 23.1 along c and 28.6 along b, with a harmonic mean of 22.4."]}, "run_times": {"this_property": ["r²SCAN single point with band energies, 8 runs (18 atoms, 180 k-points): from 17 s (bands at 124 k-points) to 65 s (bands at 320 k-points) on 16 vCPUs, summing to 4.7 min.", "BoltzTraP2, band interpolation and Boltzmann transport, 4 runs (18 atoms, 8 bands): from 4 s (54 irreducible k-points) to 6 s (795 irreducible k-points) on 4 vCPUs (AMD EPYC), summing to 19 s.", "Together these used 77 vCPU-minutes."]}}